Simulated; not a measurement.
{"formula": "Ca3(SeO4)(TeO3)2", "space_group": "P2_1", "property": "large polarons", "method": {"name": "r²SCAN, by Fröhlich's model and Feynman's solution of it, from the band masses, the Born charges and the vibrations at Γ", "program": "dft", "known_error": "In our tests on six simple semiconductors and halides, the electrons' coupling lay within 20% of the value that follows from measurements in five (listed by Devreese, arXiv:cond-mat/0004497) and was half of it in CuCl (whose measured phonon we took from memory), and holes, edges of d or f bands and compounds of Pb, Bi or Po weren't tested."}, "notes": ["Spin–orbit coupling is left out. Where an edge is made of the levels of Te or Se, other than s levels, it can change that carrier's mass severalfold, and the other values change with the mass.", "Masses are in electron masses, at the polar phonons' energy from each band edge, and α is the Fröhlich coupling. The model leaves out short-range forces, which can trap a carrier whatever its α.", "Here k is in the reciprocal vectors of the cell that is given.", "The remaining notes are on the crystal's structure and ground state.", "The gap in r²SCAN is typically 20 to 30% too narrow, by our tests."], "structure": {"cell": {"a": 8.39, "b": 5.62, "c": 11.168, "beta": 108.38}, "sites": [["Ca", "2a", 0.0094, 0, 0.1328], ["Ca", "2a", 0.0405, 0.4331, 0.3934], ["Ca", "2a", 0.3239, 0.4759, 0.1996], ["Te", "2a", 0.2649, 0.9856, 0.952], ["Te", "2a", 0.2945, 0.9595, 0.4346], ["Se", "2a", 0.3498, 0.4757, 0.7196], ["O", "2a", 0.0863, 0.8832, 0.8157], ["O", "2a", 0.123, 0.063, 0.4944], ["O", "2a", 0.1607, 0.2282, 0.0181], ["O", "2a", 0.1787, 0.7299, 0.3176], ["O", "2a", 0.2134, 0.3708, 0.7843], ["O", "2a", 0.2139, 0.753, 0.0541], ["O", "2a", 0.252, 0.5935, 0.5806], ["O", "2a", 0.2411, 0.2015, 0.3126], ["O", "2a", 0.4662, 0.6826, 0.8113], ["O", "2a", 0.4688, 0.2561, 0.6997]], "relaxed_in": "r²SCAN", "starting_structure": "a calculated one from the Open Quantum Materials Database"}, "values": {"electron_frohlich_coupling": null, "electron_polaron_binding_meV": null, "electron_polaron_mass_m_e": null, "hole_frohlich_coupling": 7.65, "hole_polaron_binding_meV": null, "hole_polaron_mass_m_e": null, "mean_longitudinal_polar_phonon_meV": 46}, "ground_state": {"method": "r²SCAN", "program": "dft", "energy_above_hull_meV_per_atom": 21, "magnetic_order": "none"}, "notes_on_the_results": {"notes": ["ε∞ is 3.18 and ε₀ is 9.40, and 1/ε∞ − 1/ε₀, as a mean over directions, is 0.207. The longitudinal polar modes that screen most lie between 19 and 110 meV. One mean stands for them only roughly.", "Electrons, at a point near k = (0.5, 0.36, 0): the conductivity mass is 2.0, and α uses ⟨√m⟩² = 2.0. Summed over the polar modes, α is 5.25, and with a mean phonon of 46 meV the length √(ħ/2mω) is 6.5 Å. The polaron is bound by 264 meV, and its mass is 12. With the band's anisotropy, the coupling adds to the polaron's mass, to first order, as α = 6.33 would in a round band. By direction and band, the masses run from about 1.1 to 13 or more, so one mass stands for them only roughly. The polaron's mass is unsure, since at so strong a coupling it rises steeply with any error in α, and the carrier may trap itself. None of these numbers for the electrons counts as a value, since in some directions their band turns back short of the energy at which its mass is fitted, so that the fitted masses jump from one direction to the next.", "Holes, at the zone-boundary point k = (0, 0, 0.5): the conductivity mass is 5.6, and α uses ⟨√m⟩² = 4.2. Summed over the polar modes, α is 7.65, and with a mean phonon of 47 meV the length √(ħ/2mω) is 4.4 Å. The polaron is bound by 424 meV, and its mass is 170. With the band's anisotropy, the coupling adds to the polaron's mass, to first order, as α = 8.81 would in a round band. By direction and band, the masses run from about 2.2 to 10 or more, so one mass stands for them only roughly. The polaron's binding and mass count as no value, since so strongly coupled a carrier may well trap itself and hop, which a large polaron's model doesn't describe.", "Each band within 0.12 eV of an edge is calculated out to 0.4 Å⁻¹ from it, and interpolated smoothly between the calculated directions. The conductivity mass is from the carriers' mean squared speed in those bands, by Boltzmann's weights. Their kT is set to two fifths of the phonons' energy, so that a parabolic band's current would be carried at that energy.", "For the coupling and the range of masses, a band is taken as a parabola in each direction, which understates α and the polaron's mass where it flattens further out. Where it doesn't reach the phonons' energy, the parabola is fitted where it comes nearest to that, and is rough. In the coupling, a split-off band counts by its Boltzmann factor at 300 K, or is left out if it's over 0.04 eV away and flat in some direction. A polaron's mass is the conductivity mass times the factor that Feynman's whole solution gives for the ellipsoid that best fits its band."]}, "run_times": {"this_property": ["r²SCAN DFPT Γ-point phonons, permittivity and Born charges with their ground state (32 atoms, 24 k-points, further k-points of its own for the field's response): 2.0 min on 16 vCPUs (AMD EPYC).", "r²SCAN single point with band energies, 2 runs (32 atoms, 24 k-points): 33 s (bands at 105 k-points) and 75 s (bands at 393 k-points) on 16 vCPUs (AMD EPYC).", "r²SCAN single point with band energies (32 atoms, 24 k-points, bands at 1 k-point): 17 s on 4 vCPUs (AMD EPYC).", "Together these used 62 vCPU-minutes."]}}